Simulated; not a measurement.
{"material": "amorphous Sn₀.₈Hf₀.₂O₂ on 4H-SiC", "family": "amorphous insulators on GaN and silicon carbide", "design": {"channel": "4H-SiC", "host": "Sn", "guest": "Hf", "share": 0.2, "nitrogen": 0}, "what": "band alignment of amorphous Sn₀.₈Hf₀.₂O₂ on 4H-SiC(0001)", "method": "The line-up is the mean of 10 stacks in r²SCAN, and the insulator's edges are the median of 6 vibrating cells in dielectric-dependent PBE0. All were quenched with the learned potential PET-MAD. The channel's edges are HSE06's, with spin–orbit coupling. The code is our DFT code, but for the channel's lattice and spin–orbit shift and the permittivity, which are VASP's. The interfaces are abrupt, with no interlayer. A stack has a gap if r²SCAN gives it over 0.3 eV at its one k-point. The others are averaged in, and the barriers are unsound if they are the majority. The optical permittivity is from r²SCAN in VASP.", "check_against_measurements": {"summary": "Barriers for holes were compared with 18 photoemission values from three groups, mostly of simple oxides on GaN. A change of insulator within one group's values was 0.63 eV off, against 1.03 eV for predicting no change, but among the metal oxides alone it was hardly better than predicting no change. Barriers for electrons failed the same check (1.6 eV off, no better than no change), and oxynitrides, the interface's own dipole and the other properties are unchecked.", "properties": {"barrier for holes": {"bar": "missed, with an error in a change of 0.63 eV, where 0.5 was allowed and predicting no change gives 1.03", "least_change_taken_as_resolved": "0.65 eV"}}, "failed": {"barrier for electrons": "an error in a change of 1.63 eV, against a bar of 0.50 and 1.60 for predicting no change"}}, "known_limit": "Against 12 measured cases on GaN and SiC, ten of this method's conduction edges were within about 0.8 eV, as often high as low. MgO's was about 3 eV too low, and that of an oxide of Al and Ti 1.5 eV too high. So a change in the barrier for electrons between insulators was no better than predicting none.", "caveats": ["By our own rule, a cell is partly crystallised if its cations' strongest Bragg peak is over half a perfect crystal's. Glassy ones have 0.15 to 0.4 of it, and some lie between.", "The hybrid's gaps of these glasses can miss those of real films by about 2 eV either way. Silica's is 9.9 eV against a measured 8.9 (Afanas'ev and Stesmans, 2000), and MgO's barriers on GaN are 2.3 eV for holes and 0.1 for electrons, against a measured 1.2 and 2.8 (Supardan and colleagues, 2019)."], "percent_of_stacks_with_a_gap": 70.0, "channel_gap_ev": 3.137, "values": {"electron_barrier_ev": -1.842, "hole_barrier_ev": 2.307, "insulator_gap_ev": 3.603, "density_g_cm3": 6.686, "optical_permittivity": 3.989}, "standard_errors_of_sampling": {"electron_barrier_ev": 0.096, "hole_barrier_ev": 0.091, "insulator_gap_ev": 0.111, "density_g_cm3": 0.09, "optical_permittivity": 0.071}, "partly_crystallised_but_counted_with_the_rest": {"stacks": "0 of 10", "cells_of_the_glass": "0 of 6"}, "definitions": "The barrier for holes is the channel's valence edge less the insulator's, and that for electrons is the insulator's conduction edge less the channel's. By our own rule, the glass's valence edge passes over one filled level for every 20 anions, which in oxides usually puts it 0.2 to 0.7 eV under the highest, and with nitrogen can put it further. Its conduction edge passes over up to as many empty levels that are spread over fewer than ten atoms.", "run_times": ["r²SCAN and HSE06 on the channel's crystal in our DFT code (8 atoms): 8 s on 16 vCPUs (Intel Xeon).", "melt, quench and vibrations of the glass with PET-MAD, 6 runs (105 atoms): 2,421 to 2,535 s each on 4 vCPUs (AMD EPYC).", "r²SCAN relaxation of the glass in our DFT code, 6 runs (105 atoms): 154 to 639 s each on 16 vCPUs (AMD EPYC, Intel Xeon).", "levels of the glass in our DFT code, once with HSE06 and twice with dielectric-dependent PBE0, 6 runs (105 atoms): 308 to 719 s each on 16 vCPUs (AMD EPYC, Intel Xeon).", "melt and quench of the insulator on the channel with PET-MAD, 10 runs (285 atoms): 1,310 to 2,521 s each on 16 vCPUs (AMD EPYC).", "r²SCAN relaxation of the stack in our DFT code, 10 runs (381 atoms): 249 to 688 s each on 16 vCPUs (AMD EPYC, Intel Xeon)."]}